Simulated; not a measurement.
{"subject": "Diffusion of one Zn adatom on Mo(110)", "series": ["Adatoms on Mo(110), in which the adatom changes", "Zn adatoms on metals' bcc (110) faces, in which the substrate's metal changes"], "substrate": "The cell has Mo₆₄ and one adatom, in 10.89 × 10.89 Å at 109°, and is 22.2 Å high. It was cut from the bcc crystal (a = 3.143 Å in r²SCAN+rVV10), with close-packed rows along x, and its lowest 32 atoms are held. The clean slab was relaxed in each semilocal method, also from one random shake, which found nothing lower by over 0.02 eV. No other reconstruction was tried, whatever the real face does.", "method": {"r²SCAN+rVV10": "Plane-wave PAW in the DFT code, with a cutoff of 450 eV (the middle of a smooth one), 3 × 3 k-points centred on Γ, Gaussian smearing of 0.15 eV extrapolated to zero, and a dipole correction. Sites and saddles were run without spin, unless a test of each found a lower magnetic state. Each site and saddle is converged to 0.03 eV/Å on DFT's own forces, and each saddle's DFT curvature along its path is negative or nearly zero, unless a doubt says otherwise. Forces had an SCF tolerance of 1e-6 eV an atom, which is looser than the default. Each energy had the default, and the program's search for lower electronic states.", "PBEsol": "Converged in the same way at its own lattice constant (-0.4%), with a cutoff of 420 eV. Its points began at r²SCAN+rVV10's, and it had no search of its own for other sites or paths.", "RPBE": "Converged in the same way at its own lattice constant (+1.0%), with a cutoff of 420 eV. Its points began at r²SCAN+rVV10's, and it had no search of its own for other sites or paths.", "search": "The learned potential PET-MAD-S v1.6.0 and then PET-OMAD-S v1.0.0, corrected to this case's 10 r²SCAN+rVV10 points, proposed the structures. From 6 unlike places it found 1 site and traced 2 paths between sites, and 2 exchanges with one surface atom, of which DFT followed the lowest if it came within about 0.6 eV of the hops. Every energy here is DFT's, but which sites a saddle joins, and the stability of each point in other directions, rest on that corrected potential. An exchange that DFT didn't follow can still end far below the adatom's lowest site.", "left_out": "The energies have no zero-point or thermal part, and no spin–orbit coupling. The cell is neutral, and the surface has no defects but those named."}, "known_errors": ["Against 87 measured barriers on flat faces, mostly of metals, r²SCAN+rVV10's median error is 26% (0.08 eV), more often too high than too low, which misses our mark of 20%. Between cases that share an adatom or a substrate and differ by over 0.1 eV, it has the right order in 169 of 186 pairs, with a mean error of 47% of the mean difference. The measurements have errors too, and those of different laboratories sometimes differ severalfold. On the 67 that all three have, the median errors are 25% in r²SCAN+rVV10, 26% in PBEsol and 19% in RPBE.", "Against 26 measured adsorption energies of metal atoms, nearly all on metals, r²SCAN+rVV10's median error is 26% (0.53 eV; always guessing the measured median gives 15%), and it binds too strongly in 21. That misses our mark of 10%.", "A harder search from other starts, begun on another potential, was made for 24 random cases of this sort. It changed none of 31 barriers by over 0.03 eV, and 2 more had a value in only one of the searches. Rearranged structures are only met by chance, and it met one over 0.1 eV below the usual search's lowest in 1 of those cases. In one its lowest site was 1.6 eV (20%) higher.", "In 15 random cases on flat metals, two more layers with a finer k-mesh and more vacuum changed barriers by a mean of 0.01 eV (2% of their mean size) and at most 0.03 eV, and adsorption energies by a mean of 0.04 eV (1% or less of their mean size) and at most 0.14 eV. In 1 case the larger cell gave no barrier. In one more the two cells' lowest sites were unlike structures, 2.8 eV apart.", "In 11 random cases on flat metals, a wider cell changed barriers by a mean of 0.01 eV (3% of their mean size) and at most 0.07 eV, and adsorption energies by a mean of 0.04 eV (1% of their mean size) and at most 0.11 eV. In one more the two cells' lowest sites were unlike structures, 1.1 eV apart."], "meanings": "An adsorption energy is from the clean slab and the free atom, and is negative where the atom binds. A barrier for hopping is the highest saddle on the lowest route that was found from the adatom's lowest site to a copy of it, less that site's energy. A structure counts as rearranged, and not as a site, if an atom of the slab has left its place, or if the adatom lies over 2 Å below where it would touch the slab from above (by covalent radii).", "energies_eV": {"barrier for hopping, in the easiest direction": {"r²SCAN+rVV10": 0.267, "PBEsol": 0.244, "RPBE": 0.182}, "adsorption energy": {"r²SCAN+rVV10": -1.91, "PBEsol": -1.814, "RPBE": -1.128}}, "agreement_between_methods": ["The barrier for hopping spans 0.085 eV among these 3 methods, or 37% of their mean size.", "The adsorption energy spans 0.782 eV among these 3 methods, or 48% of their mean size.", "They agree on the sign of each energy that more than one of them gives."], "rates_per_second": {"about": "At 25, 100, 250 and 400 °C, for crossing one copy of that saddle from the site that its barrier counts from, by transition-state theory with no tunnelling or recrossing. Every method takes r²SCAN+rVV10's prefactors, which treat the adatom alone, on a held slab, as a quantum harmonic oscillator. The prefactors haven't been checked against measurements, and an error of 0.1 eV in a barrier changes a rate 49-fold at 25 °C and 5.6-fold at 400 °C.", "hopping, in the easiest direction": {"prefactor": "1.9e12, 1.9e12, 1.8e12, 1.8e12 (from vibrations of 1.4, 3.2 and 4.9 THz at the site, and 2.5 and 4.9 THz across the saddle)", "r²SCAN+rVV10": "5.7e7, 4.6e8, 5.0e9, 1.9e10", "PBEsol": "1.4e8, 9.4e8, 8.3e9, 2.8e10", "RPBE": "1.6e9, 6.5e9, 3.3e10, 8.0e10", "fastest_over_slowest": "27, 14, 6.6, 4.3"}}, "routes_in_r²SCAN+rVV10": {"barrier for hopping, in the easiest direction": "Routes of this height span the whole plane. On the corrected potential one of them has 1 move, of 2.7 Å, and advances by (0.9, -2.6) Å."}, "sites_and_saddles_in_r²SCAN+rVV10": {"lowest site": {"place": "a long bridge (the lattice's own site)", "nearest_neighbours_A": "2 Mo at 2.58, 2 Mo at 2.94", "height_over_the_clean_slab's_outermost_atom_A": 1.99, "most_displaced_atom_of_the_slab": "Mo, by 0.05 Å", "adatom's_Bader_charge_e": -0.1, "adatom's_Hirshfeld_moment_muB": 0.0, "change_in_the_work_function_eV": -0.18, "atoms_around_the_adatom_A": "Zn 0.00 0.00 0.00; Mo -0.94 -1.32 -2.01; Mo 0.94 1.32 -2.01; Mo -1.81 1.28 -1.94; Mo 1.81 -1.28 -1.94; Mo 0.00 0.00 -4.13"}, "saddle of the hop": {"energy_over_the_lowest_site_eV": 0.267, "place": "a short bridge", "nearest_neighbours_A": "2 Mo at 2.59", "height_over_the_clean_slab's_outermost_atom_A": 2.14, "most_displaced_atom_of_the_slab": "Mo, by 0.07 Å", "adatom's_Bader_charge_e": -0.04, "adatom's_Hirshfeld_moment_muB": 0.0, "change_in_the_work_function_eV": -0.29, "adatom's_rough_share_of_the_motion_along_the_path": 0.99, "atoms_around_the_adatom_A": "Zn 0.00 0.00 0.00; Mo -0.49 1.35 -2.16; Mo 0.49 -1.35 -2.16; Mo 2.26 1.26 -2.12; Mo -2.26 -1.26 -2.12; Mo -3.18 1.29 -2.12; Mo 3.18 -1.29 -2.12"}}, "clean_surface": {"work_function_eV": {"r²SCAN+rVV10": 4.75, "PBEsol": 4.72, "RPBE": 4.43}, "top_layer's_d_band_centre_from_the_Fermi_level_eV": {"r²SCAN+rVV10": {"Mo": -0.22}}}, "free_atom": {"moment_muB": {"r²SCAN+rVV10": 0.0, "PBEsol": 0.0, "RPBE": 0.0}}, "run_times": ["r²SCAN+rVV10 relaxation of a bulk metal in the DFT code (1 atoms): 9 s on 8 vCPUs (AMD EPYC).", "r²SCAN+rVV10 relaxation of a clean slab (64 atoms): 388 s on 16 vCPUs (AMD EPYC).", "search for sites and paths on the learned potential PET-MAD-S v1.6.0 (65 atoms): 194 s on 8 vCPUs (AMD EPYC).", "r²SCAN+rVV10 single points that steer the search in the DFT code, 2 runs (65 atoms): 58 to 255 s each on 16 vCPUs (AMD EPYC, Intel Xeon 6975P-C).", "search for sites and paths on the learned potential PET-OMAD-S v1.0.0, corrected to the DFT points so far, 2 runs (65 atoms): 161 to 312 s each on 8 vCPUs (AMD EPYC).", "r²SCAN+rVV10 points that settle a minimum, and its search for lower states, in the DFT code (65 atoms): 658 s on 16 vCPUs (AMD EPYC).", "r²SCAN+rVV10 points that settle a saddle, and its search for lower states, in the DFT code (65 atoms): 731 s on 16 vCPUs (AMD EPYC).", "r²SCAN+rVV10 single point of a clean slab, with the search for lower states, in the DFT code (64 atoms): 391 s on 16 vCPUs (AMD EPYC).", "r²SCAN+rVV10 states of a free atom in the DFT code (1 atoms): 23 s on 8 vCPUs (AMD EPYC).", "r²SCAN+rVV10 single points for the adatom's vibrations in the DFT code, 2 runs (65 atoms): 182 to 209 s each on 16 vCPUs (AMD EPYC).", "PBEsol relaxation of a bulk metal in the DFT code (1 atoms): 7 s on 8 vCPUs (AMD EPYC).", "PBEsol relaxation of a clean slab, 2 runs (64 atoms): 19 to 195 s each on 16 vCPUs (AMD EPYC).", "PBEsol single point of a clean slab, with the search for lower states, in the DFT code (64 atoms): 199 s on 16 vCPUs (AMD EPYC).", "PBEsol states of a free atom in the DFT code (1 atoms): 11 s on 8 vCPUs (AMD EPYC).", "PBEsol points that settle a minimum, and its search for lower states, in the DFT code (65 atoms): 782 s on 16 vCPUs (Intel Xeon).", "PBEsol points that settle a saddle, and its search for lower states, in the DFT code (65 atoms): 506 s on 16 vCPUs (Intel Xeon).", "RPBE relaxation of a bulk metal in the DFT code (1 atoms): 7 s on 8 vCPUs (AMD EPYC).", "RPBE relaxation of a clean slab, 2 runs (64 atoms): 21 to 323 s each on 16 vCPUs (AMD EPYC).", "RPBE single point of a clean slab, with the search for lower states, in the DFT code (64 atoms): 215 s on 16 vCPUs (AMD EPYC).", "RPBE states of a free atom in the DFT code (1 atoms): 7 s on 8 vCPUs (AMD EPYC).", "RPBE points that settle a minimum, and its search for lower states, in the DFT code (65 atoms): 356 s on 16 vCPUs (Intel Xeon).", "RPBE points that settle a saddle, and its search for lower states, in the DFT code (65 atoms): 640 s on 16 vCPUs (Intel Xeon)."]}